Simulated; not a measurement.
{"guest": "Ir", "face": "NiSi(010)", "about": "Ir in place of Si, from the face inwards. That bears on whether it gathers at the face of a growing film of NiSi, or is buried in it. The face was cut from the crystal with a = 5.16, b = 3.36, c = 5.60 Å, with Ni and Si outermost.", "method": "Plane-wave PAW DFT in VASP 6.6.1, with its usual datasets at 450 eV. rev-vdW-DF2 made the structures, from the proposals of the learned potential PET-MAD. RPBE, BEEF-vdW and r²SCAN+rVV10 are single points on those, with all lengths scaled to each one's own lattice. The face is an ideal one, in a small cell with no other defect, and energies are electronic unless they say otherwise. The slab is Ni28Si28, 10.0 Å thick with its lowest 16 atoms held, in a cell of 0.58 nm² by 23.6 Å. Its k-mesh is 3×3 for structures and 5×5 for energies, which are extrapolated from a Gaussian smearing of 0.2 eV, and have a dipole correction. The slab's runs have no spin, and each state was tested for a magnet from one start in rev-vdW-DF2. Against rev-vdW-DF2's, lengths are +1.0% in RPBE, +0.5% in BEEF-vdW, -0.8% in r²SCAN+rVV10. The guest is counted from solid Ir, and the atom that it replaces from solid Si, which needn't be in equilibrium with this compound.", "search": "One Si atom was replaced in each of 4 of its planes. At each site, PET-MAD relaxed 32 starts up to 1.5 Å off the site, and DFT the lowest one or two that stayed within 2.4 Å of it and left the other atoms on theirs. Any structure in which whole planes of the film had slid was set aside, even if lower, since these values are for the unfaulted film. The guest may be lower between the atoms, on top of the face, or where a neighbour has filled the site, none of which is sought here, and nor is any barrier.", "known_errors": ["Our check against measurements, mostly quoted ones, had only lone atoms in pure metals, with no halogen and only two on a lattice site. It added the interstitials' zero-point energies. For the deepest H's energy against the enthalpy of solution in the bulk, in 14 cases (H), rev-vdW-DF2 was off by a mean 0.11 eV (24% of their mean size), and by 21% in the changes between them, which met our mark. The first figure is 42% in RPBE, 52% in BEEF-vdW and 23% in r²SCAN+rVV10. For the face's state against the deepest, beside the enthalpy of segregation, in 15 cases (C, S, Si and H), rev-vdW-DF2 was off by a mean 0.29 eV (23% of their mean size), and by 56% in the changes between them, which missed our mark. The first figure is 25% in RPBE, 25% in BEEF-vdW and 30% in r²SCAN+rVV10. Those on a lattice site were off by 0.70 eV (50%) and 0.75 eV (79%), against measurements that we had marked beforehand as weak.", "In random samples, the differences between a case's states and tops moved by a mean 0.01 eV (1% of their mean size) and at most 0.10 eV, in 174 cases, with two more k-points each way in rev-vdW-DF2. Lone atoms' formation energies then moved by a mean 0.01 eV (1% of their mean size) and at most 0.14 eV, in 171 cases. The Bader charges' grid wasn't tested.", "Our DFT code, a second code with its own datasets, differed on the energies between states and tops by a mean 0.02 eV (1% of their mean size) and at most 0.14 eV, in 122 cases, and in r²SCAN+rVV10 by a mean 0.02 eV (1% of their mean size) and at most 0.15 eV, in 122 cases. It didn't repeat the formation energies.", "On lattice sites, a larger slab moved those differences in rev-vdW-DF2 by a mean 0.11 eV (13% of their mean size) and at most 0.53 eV, in 18 cases, and the formation energies by a mean 0.09 eV (5% of their mean size) and at most 0.59 eV, in 20 cases.", "Between the atoms, a larger slab moved those differences in rev-vdW-DF2 by a mean 0.08 eV (4% of their mean size) and at most 0.37 eV, in 9 cases, and the formation energies by a mean 0.05 eV (4% of their mean size) and at most 0.20 eV, in 9 cases.", "With three times the starts, on the same potential, 1 of 119 states and 1 of 15 tops were new or over 0.05 eV lower."], "sites": [{"site_under_the_outermost_atoms_Å": 0.0, "the_guest_lies": "in the site", "formation_energy_eV": {"rev-vdW-DF2": 1.49, "RPBE": 1.11, "BEEF-vdW": 1.05, "r²SCAN+rVV10": 1.39, "range": "0.44 eV, 35% of their mean size", "signs": "agree"}, "energy_over_that_at_5.0_Å_eV": {"rev-vdW-DF2": -0.88, "RPBE": -1.08, "BEEF-vdW": -1.11, "r²SCAN+rVV10": -1.07, "range": "0.23 eV, 22% of their mean size", "signs": "agree"}, "in_rev-vdW-DF2": {"move_off_the_site_Å": 0.63, "height_over_the_clean_face's_outermost_atoms_Å": 0.29, "nearest_neighbours_Å": {"Si": [2.36, 2.43, 2.52], "Ni": [2.52, 2.59, 2.75]}, "bader_charge_e": -0.88, "largest_move_of_a_film_atom_Å": 1.21, "it_and_its_neighbours_Å": "Ir 0.00 0.00 0.29; Si -0.16 -2.35 0.43; Si 2.37 0.49 0.07; Si 0.00 1.75 -1.52; Ni 1.17 -0.26 -1.93; Ni -1.59 2.02 -0.01; Ni -1.15 -1.61 -1.60"}}, {"site_under_the_outermost_atoms_Å": 1.6, "the_guest_lies": "in the site", "formation_energy_eV": {"rev-vdW-DF2": 0.93, "RPBE": 0.66, "BEEF-vdW": 0.63, "r²SCAN+rVV10": 0.86, "range": "0.30 eV, 39% of their mean size", "signs": "agree"}, "energy_over_that_at_5.0_Å_eV": {"rev-vdW-DF2": -1.43, "RPBE": -1.53, "BEEF-vdW": -1.53, "r²SCAN+rVV10": -1.61, "range": "0.18 eV, 12% of their mean size", "signs": "agree"}, "in_rev-vdW-DF2": {"move_off_the_site_Å": 0.73, "height_over_the_clean_face's_outermost_atoms_Å": -1.3, "nearest_neighbours_Å": {"Si": [2.29, 2.42, 2.57], "Ni": [2.45, 2.52, 2.73, 2.77]}, "bader_charge_e": -1.05, "largest_move_of_a_film_atom_Å": 1.49, "it_and_its_neighbours_Å": "Ir 0.00 0.00 -1.30; Si -1.96 -0.28 -0.14; Si 1.90 -0.75 0.02; Ni 1.32 1.55 0.07; Ni -0.02 -1.09 -3.57; Si -0.74 -2.42 -1.74; Ni 1.22 1.35 -3.33; Ni -0.24 2.75 -1.57"}}, {"site_under_the_outermost_atoms_Å": 3.3, "the_guest_lies": "in the site", "formation_energy_eV": {"rev-vdW-DF2": 1.5, "RPBE": 1.23, "BEEF-vdW": 1.17, "r²SCAN+rVV10": 1.43, "range": "0.33 eV, 25% of their mean size", "signs": "agree"}, "energy_over_that_at_5.0_Å_eV": {"rev-vdW-DF2": -0.86, "RPBE": -0.96, "BEEF-vdW": -1.0, "r²SCAN+rVV10": -1.03, "range": "0.17 eV, 18% of their mean size", "signs": "agree"}, "in_rev-vdW-DF2": {"move_off_the_site_Å": 0.66, "height_over_the_clean_face's_outermost_atoms_Å": -2.94, "nearest_neighbours_Å": {"Si": [2.39, 2.51, 2.61, 2.72, 2.85], "Ni": [2.55, 2.55, 2.64, 2.72, 2.74, 2.87]}, "bader_charge_e": -0.89, "largest_move_of_a_film_atom_Å": 0.96, "it_and_its_neighbours_Å": "Ir 0.00 0.00 -2.94; Si 0.15 2.08 -1.77; Si 0.98 -1.86 -1.56; Ni -1.43 -1.50 -1.46; Ni 1.18 0.10 -5.20; Si 2.43 0.89 -3.31; Ni 1.73 0.31 -0.96; Si -0.50 0.19 -0.28; Ni -1.16 -1.33 -5.00; Ni -2.71 -0.02 -3.31; Si 0.06 2.11 -4.85; Ni 2.48 -1.37 -3.40"}}, {"site_under_the_outermost_atoms_Å": 5.0, "the_guest_lies": "in the site", "formation_energy_eV": {"rev-vdW-DF2": 2.37, "RPBE": 2.19, "BEEF-vdW": 2.17, "r²SCAN+rVV10": 2.47, "range": "0.30 eV, 13% of their mean size", "signs": "agree"}, "in_rev-vdW-DF2": {"move_off_the_site_Å": 0.35, "height_over_the_clean_face's_outermost_atoms_Å": -4.82, "nearest_neighbours_Å": {"Si": [2.43, 2.57, 2.76], "Ni": [2.44, 2.46, 2.57, 2.61, 2.64, 2.65]}, "bader_charge_e": -0.69, "largest_move_of_a_film_atom_Å": 0.48, "it_and_its_neighbours_Å": "Ir 0.00 0.00 -4.82; Si -1.88 -0.44 -3.35; Ni 0.28 -1.39 -6.81; Ni 0.26 -1.56 -2.95; Ni 1.54 1.22 -3.18; Si -1.86 -0.39 -6.55; Ni 0.00 2.61 -4.96; Ni -2.34 1.21 -4.96; Ni 1.50 1.13 -6.69; Si -0.44 -2.73 -4.93"}}], "doubts": ["Some of these results are doubtful; see the notes after them."], "notes_on_the_results": {"doubts": ["The state at 0.0 Å has one of the film's atoms 1.2 Å off its site, so its energy includes that rearrangement.", "The state at 1.6 Å has one of the film's atoms 1.5 Å off its site, so its energy includes that rearrangement.", "The state at 1.6 Å isn't the lowest that was found. A structure with one of the film's atoms moved by over 1.5 Å lies 0.22 eV lower, in rev-vdW-DF2 on the structures' mesh, and such structures weren't sought for themselves."]}, "run_times": ["rev-vdW-DF2 single points on a crystal at several volumes in VASP, 3 runs (1 to 8 atoms): 359 to 1,259 s each on 16 vCPUs (AMD EPYC).", "RPBE single points on a crystal at several volumes in VASP, 3 runs (1 to 8 atoms): 23 to 200 s each on 16 vCPUs (AMD EPYC).", "BEEF-vdW single points on a crystal at several volumes in VASP, 3 runs (1 to 8 atoms): 226 to 592 s each on 16 vCPUs (AMD EPYC, Intel Xeon).", "r²SCAN+rVV10 single points on a crystal at several volumes in VASP, 3 runs (1 to 8 atoms): 80 to 719 s each on 16 vCPUs (AMD EPYC).", "a search with the learned potential PET-MAD, 5 runs (56 atoms): 50 to 110 s each on 16 vCPUs (AMD EPYC).", "rev-vdW-DF2 relaxation of a slab in VASP, with the learned potential PET-MAD choosing the steps, 8 runs (56 atoms): 355 to 1,243 s each on 16 vCPUs (AMD EPYC, Intel Xeon).", "rev-vdW-DF2 single point on a slab in VASP, with Bader's charges by critic2, 5 runs (56 atoms): 396 to 751 s each on 16 vCPUs (AMD EPYC, Intel Xeon).", "RPBE, BEEF-vdW and r²SCAN+rVV10 single points on a slab in VASP, 5 runs (56 atoms): 1,685 to 2,661 s each on 16 vCPUs (AMD EPYC, Intel Xeon).", "rev-vdW-DF2 test for spin in VASP, 5 runs (56 atoms): 1,442 to 12,947 s each on 16 vCPUs (AMD EPYC, Intel Xeon)."]}